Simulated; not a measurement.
{"formula": "CaCuSF", "space_group": "P4/nmm", "property": "Seebeck coefficient against doping and temperature", "of": {"carriers": "electrons"}, "method": {"name": "Boltzmann equation at a constant relaxation time, on r²SCAN's bands with spin–orbit coupling", "program": "The DFT code and BoltzTraP2 26.3.1", "known_error": "In our only tests with gaps over 1 eV in r²SCAN, on three oxides and TiCoSb, whose gaps reach 2.2 eV, it fell short of all 14 measured coefficients, typically by a third. Our checks add no k-points between the lines that a note describes, so a value can occasionally be off by several times what they show, above all where many bands cross near an edge, as in a supercell."}, "notes": ["Each mass is that of one parabolic band with as many electrons and the same conductivity or Seebeck coefficient.", "The values without an axis are for grains of all orientations side by side.", "While one sign of carrier conducts, the coefficient depends on how the relaxation time changes with energy, and not on its length. The second set of values has scattering in proportion to the density of states, which in doped crystals missed measurements by more, nearly always falling short, and sometimes had the wrong sign.", "The highest power factor is sought among the dopings of 10¹⁷ to 10²¹ per cm³ that give the coefficient the carriers' own sign, and leave the Fermi level within 0.5 eV of the gap.", "Doping only moves the Fermi level in the static crystal's bands, which is crude at 10²¹ per cm³. Phonon drag and polarons are left out, and whether the crystal can be so doped or so heated isn't calculated.", "The remaining notes are on the crystal's structure and ground state.", "r²SCAN puts Cu's and Ag's filled d levels too high, so such a compound's gap is typically 0.6 to 1.1 eV too narrow, and can close."], "caution": "Some of these results are doubtful; see the notes after them.", "values": {"net_doping_per_cm3": [1e+18, 1e+19, 1e+20, 1e+21], "seebeck_coefficient_microvolt_per_K": {"300 K": [-373, -186, -57, null], "600 K": [-466, -271, -107, null], "900 K": [-522, -326, -148, null]}, "seebeck_coefficient_with_scattering_by_density_of_states_microvolt_per_K": {"300 K": [-325, -142, -28, null], "600 K": [-411, -218, -59, null], "900 K": [-461, -265, -89, null]}, "seebeck_coefficient_by_axis_microvolt_per_K": {"a": {"300 K": [-373, -186, -57, null], "600 K": [-467, -273, -109, null], "900 K": [-525, -329, -153, null]}, "c": {"300 K": [-372, -185, -54, null], "600 K": [-462, -268, -100, null], "900 K": [-511, -315, -131, null]}}, "conductivity_over_relaxation_time_1e18_per_ohm_m_s": {"300 K": [0.07, 0.69, 6.0, null], "600 K": [0.065, 0.64, 5.7, null], "900 K": [0.059, 0.58, 5.3, null]}, "conductivity_over_relaxation_time_by_axis_1e18_per_ohm_m_s": {"a": {"300 K": [0.079, 0.78, 6.8, null], "600 K": [0.074, 0.73, 6.5, null], "900 K": [0.068, 0.67, 6.1, null]}, "c": {"300 K": [0.051, 0.5, 4.3, null], "600 K": [0.047, 0.46, 4.0, null], "900 K": [0.041, 0.41, 3.5, null]}}, "fermi_level_above_the_conduction_band_bottom_eV": {"300 K": [-0.05, 0.03, 0.18, null], "600 K": [-0.15, -0.02, 0.16, null], "900 K": [-0.28, -0.1, 0.14, null]}, "conductivity_mass_in_electron_masses": {"300 K": [0.4, 0.41, 0.47, null], "600 K": [0.44, 0.44, 0.5, null], "900 K": [0.48, 0.48, 0.54, null]}, "seebeck_mass_in_electron_masses": {"300 K": [0.39, 0.39, 0.41, null], "600 K": [0.4, 0.4, 0.42, null], "900 K": [0.42, 0.42, 0.43, null]}, "highest_power_factor_over_relaxation_time_1e10_W_per_m_K2_s": {"300 K": 2.5, "600 K": 6.8, "900 K": 12}, "doping_at_that_power_factor_per_cm3": {"300 K": 2e+19, "600 K": 6e+19, "900 K": 1e+20}, "seebeck_coefficient_at_that_power_factor_microvolt_per_K": {"300 K": -135, "600 K": -139, "900 K": -146}, "gap_of_these_bands_eV": 2.07}, "structure": {"origin_choice": 2, "cell": {"a": 3.784, "c": 8.382}, "sites": [["Ca", "2c", 0.25, 0.25, 0.3402], ["Cu", "2a", 0.75, 0.25, 0], ["S", "2c", 0.25, 0.25, 0.8247], ["F", "2b", 0.75, 0.25, 0.5]], "relaxed_in": "r²SCAN", "starting_structure": "a calculated one, made by putting other elements into a structure from the Materials Project or the Crystallography Open Database and relaxing it with the learned potential PET-OMat"}, "ground_state": {"method": "r²SCAN", "program": "dft", "energy_above_hull_meV_per_atom": 3, "magnetic_order": "none"}, "notes_on_the_results": {"notes": ["The bands have a gap of 2.07 eV, against a gap of 2.09 eV without spin–orbit coupling.", "Within 0.3 eV of their bottom, the conduction bands have minima at Γ (one valley).", "The sums count the calculated bands' states within 1.2 eV of the band edges, with BoltzTraP2's limit on the Fermi function's argument (fd._FD_XMAX) set to 60. For the second set, our script finds the mean squared velocity at each energy in bins of 0.005 meV, on up to eight randomly shifted k-meshes.", "BoltzTraP2 interpolated the bands from 273 k-points that symmetry leaves distinct, and misses further points near the edges by about 1 meV. The crystal's lattice planes lie up to 8.4 Å apart, so each k-point near a band edge was put on a line of 12 across the zone, at right angles to those planes. As a check, the sums were repeated with lines of half as many, and with a Fourier series that is smoother from one line to the next, each time with other random shifts. That changes the given tables of Seebeck coefficients and conductivities by 1% or less, with a coefficient's size taken as at least 86 μV/K and at most 500.", "A null Seebeck coefficient at one doping is where the Fermi level would lie over 0.5 eV beyond the gap, which wasn't calculated."]}, "run_times": {"this_property": ["r²SCAN+SOC single point with band energies, 3 runs (8 atoms, 72 k-points): from 7 s (bands at 56 k-points) to 10 s (bands at 64 k-points) on 16 vCPUs (AMD EPYC), summing to 25 s.", "r²SCAN+SOC single point with band energies (8 atoms, 72 k-points, bands at 143 k-points): 2.0 min on 4 vCPUs (Intel Xeon).", "BoltzTraP2, band interpolation and Boltzmann transport, 3 runs (8 atoms, 7 bands): from 9 s (187 irreducible k-points) to 12 s (273 irreducible k-points) on 4 vCPUs (AMD EPYC), summing to 30 s.", "BoltzTraP2, band interpolation and search for valleys (8 atoms, 7 bands, 136 irreducible k-points): 2 s on 4 vCPUs (AMD EPYC).", "Together these used 17 vCPU-minutes."]}}